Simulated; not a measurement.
{"formula": "YTa3O9", "space_group": "P1", "property": "spin–orbit splittings at the band edges", "method": {"name": "r²SCAN with spin–orbit coupling", "program": "dft", "known_error": "In our tests on 11 semiconductors with no atom heavier than tellurium, r²SCAN's split-off energies were typically 5% under the measured ones (in Carrier and Wei, arXiv:cond-mat/0403409), while its gaps are usually too narrow, and its spin splittings have had only one test against measurement (Sakano et al., arXiv:1205.3005)."}, "notes": ["The bands, and so the gap, were made self-consistent with spin–orbit coupling, with no atom moved.", "Coordinates of k are in the reciprocal axes of the conventional cell.", "The remaining notes are on the crystal's structure and ground state.", "In a wide-gap oxide of Ti, V, Nb, Ta, Mo or W, the gap in r²SCAN is typically 0 to 15% below the measured edge of absorption, by our tests."], "caution": "The crystal's structure or ground state is in some doubt; see the notes after the results.", "structure": {"cell": {"a": 5.415, "b": 8.718, "c": 8.772, "alpha": 66.35, "beta": 72.02, "gamma": 72.33}, "sites": [["Y", "1a", 0, 0, 0], ["Y", "1a", 0.3315, 0.3256, 0.0008], ["Ta", "1a", 0.0809, 0.6015, 0.2539], ["Ta", "1a", 0.2448, 0.77, 0.7521], ["Ta", "1a", 0.4, 0.9308, 0.2701], ["Ta", "1a", 0.5833, 0.1103, 0.737], ["Ta", "1a", 0.7252, 0.2799, 0.2524], ["Ta", "1a", 0.8971, 0.452, 0.741], ["O", "1a", 0.011, 0.5223, 0.5004], ["O", "1a", 0.0637, 0.1196, 0.1872], ["O", "1a", 0.1182, 0.5656, 0.7926], ["O", "1a", 0.1219, 0.7132, 0.0014], ["O", "1a", 0.1896, 0.2438, 0.8113], ["O", "1a", 0.2336, 0.8036, 0.2113], ["O", "1a", 0.2676, 0.8567, 0.5075], ["O", "1a", 0.3841, 0.9445, 0.7834], ["O", "1a", 0.4327, 0.4721, 0.2425], ["O", "1a", 0.4975, 0.1366, 0.2618], ["O", "1a", 0.5501, 0.0528, 0.0021], ["O", "1a", 0.5971, 0.6412, 0.7435], ["O", "1a", 0.6628, 0.1905, 0.4962], ["O", "1a", 0.6677, 0.3165, 0.741], ["O", "1a", 0.7405, 0.3536, 0.999], ["O", "1a", 0.7431, 0.7902, 0.2576], ["O", "1a", 0.9167, 0.9646, 0.7592], ["O", "1a", 0.9763, 0.425, 0.2169]], "relaxed_in": "r²SCAN", "starting_structure": "a calculated one from the Alexandria database"}, "values": {"r²SCAN_gap_without_the_coupling_eV": 3.49, "r²SCAN_gap_with_the_coupling_eV": 3.42, "valence_top_at": "near k = (0.42, 0.04, 0.54)", "conduction_bottom_at": "near k = (0, 0.02, −0.02)", "valence_spin_splitting_meV": 2, "conduction_spin_splitting_meV": 7, "conduction_spin_splitting_coefficient_α_eV_Å": 0.15}, "ground_state": {"method": "r²SCAN", "program": "dft", "energy_above_hull_meV_per_atom": 46, "magnetic_order": "none"}, "notes_on_the_results": {"notes": ["Without the coupling, neither edge is a threefold level that lies clear of the other bands, so no split-off energy is given.", "Spins at the valence edge: the band's two branches lie 1.8 meV apart. The edge lies 0.123 Å⁻¹ from the zone-boundary point k = (0.5, 0, 0.5), where time reversal makes them meet, and 1.9 meV higher than the band there. That is more than the splitting, so the edge has been moved by something else, and no linear coefficient describes it.", "Spins at the conduction edge: the band's two branches lie 7.4 meV apart. The edge lies 0.027 Å⁻¹ from Γ, where time reversal makes them meet, and 1.1 meV lower than the band there. Near Γ they part by 2αk, with a linear coefficient α of 0.15 eV Å roughly along [3 −3 2], 0.07 roughly along [3 1 −2], and next to nothing at right angles to both. The spins mix Rashba's pattern with a radial one. Their component along any one axis makes up at most 79% of their squared length, with each direction of k weighted by its splitting squared. Rashba's pattern makes up 48% of the spins' squared length, with the same weights.", "The remaining notes are on the crystal's structure and ground state.", "Another structure of this formula, one from the Materials Project in space group P2_1/m, lies 45 meV per atom below the crystal."]}, "run_times": {"this_property": ["r²SCAN+SOC single point with band energies (26 atoms, 36 k-points, with a search for the band edges over many further k-points): 2.3 min on 16 vCPUs (AMD EPYC)."]}}